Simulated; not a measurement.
{"formula": "NaSrBiSe3", "space_group": "P2_1/m", "property": "effective masses", "method": {"name": "r²SCAN+rVV10 without spin–orbit coupling or phonons, as the bare bands' conductivity masses, averaged over each edge's carriers at 300 K", "program": "The DFT code and BoltzTraP2 26.3.1", "known_error": "Without spin–orbit coupling, masses in compounds of Tl, Pb, Bi, Po or At can be far off, and in our tests on two lead chalcogenides were about four times the measured ones or more."}, "notes": ["A carrier's mass is the harmonic mean over directions.", "The distance to the next band is the least at one k-point, among the states within 0.1 eV of the edge.", "Spin–orbit coupling on its heavy atoms can change the masses markedly.", "Coordinates of k are in the reciprocal axes of the conventional cell.", "The remaining notes are on the crystal's structure and ground state.", "Without spin–orbit coupling, the gap in r²SCAN+rVV10 of a compound of Pb, Bi or Po can be far wider than the real one, as it is in PbTe and Bi₂Te₃.", "With spin–orbit coupling a gap in r²SCAN+rVV10 is usually too narrow, so it needn't be nearer the real one than the gap without."], "values": {"electron_mass_mₑ": 0.38, "electron_masses_by_direction_mₑ": {"along b": 0.16, "at 10° from a": 0.89, "at 10° from the normal to the ab plane": 1.3}, "electron_density_of_states_mass_mₑ": 0.52, "effective_density_of_conduction_states_at_300_K_per_cm3": 9.5e+18, "conduction_bottom_at": "zone-boundary point k = (0, 0, 0.5)", "distance_to_the_next_conduction_band_eV": 0.24, "hole_mass_mₑ": 1.6, "hole_masses_by_direction_mₑ": {"along b": 1.2, "along [10−1]": 1.3, "at 19° from [101]": 3.8}, "hole_density_of_states_mass_mₑ": 2.6, "effective_density_of_valence_states_at_300_K_per_cm3": 1e+20, "valence_top_at": "near k = (0.5, 0.14, 0)", "distance_to_the_next_valence_band_eV": 0.11}, "structure": {"cell": {"a": 7.483, "b": 4.271, "c": 10.503, "beta": 89.98}, "sites": [["Na", "2e", 0.2501, 0.25, 0.0028], ["Sr", "2e", 0.5842, 0.25, 0.3274], ["Bi", "2e", 0.905, 0.25, 0.6841], ["Se", "2e", 0.2424, 0.25, 0.4951], ["Se", "2e", 0.5979, 0.25, 0.8341], ["Se", "2e", 0.93, 0.25, 0.1703]], "relaxed_in": "r²SCAN+rVV10", "starting_structure": "a calculated one from the Alexandria database"}, "ground_state": {"method": "r²SCAN+rVV10", "program": "dft", "energy_above_hull_meV_per_atom": 27, "magnetic_order": "none"}, "run_times": {"this_property": ["r²SCAN+rVV10 single point with band energies, 6 runs (12 atoms, 30 k-points): from 18 s (bands at 49 k-points) to 38 s (bands at 282 k-points) on 16 vCPUs (Intel Xeon), summing to 2.9 min.", "r²SCAN+rVV10 single point with band energies (12 atoms, 30 k-points, bands at 1 k-point): 18 s on 4 vCPUs (Intel Xeon).", "BoltzTraP2, band interpolation and Boltzmann transport (12 atoms, 7 bands, 796 irreducible k-points): 28 s on 4 vCPUs (AMD EPYC).", "Together these used 50 vCPU-minutes."]}}